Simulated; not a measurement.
{"formula": "Ti5B2Te", "space_group": "I4/mcm", "property": "orbital make-up of the electronic states", "method": {"name": "r²SCAN, with Löwdin's projections of the states", "program": "our DFT code", "known_error": "In our tests on 61 crystals, our DFT code and VASP agreed within 0.05 eV on a centre and 1 point on a share nine times in ten, but another choice of orbitals often changes a share by 10 to 60% of itself, and typically moves a centre by 0.1 eV, or by 0.3 for an early metal's d and 0.7 for a metal's p."}, "notes": ["Our DFT code projects the states on free atoms' orbitals, made orthogonal by Löwdin's method, and our own script averages over energy, so counts and shares are approximate.", "A shell's centre is the mean energy of the middle 80% of its filled states, over all its element's atoms, and its marks are the means around their 10% and 90% points. Its count includes its share of the bonds, so a formally empty shell has one too.", "Energies are from the Fermi level, and states are counted down to −17 eV. A shell may have gaps between its marks, so its centre is a mean and needn't be a level. Weight in a distant band can pull a mark far out, and the centre too.", "Densities of states are of both spins, and are converged to about 5%, except beside narrow peaks and in dips. Those at the Fermi level are averaged over about 0.1 eV, so beside a steep edge they take in its tail.", "The rest of the states lies in shells that aren't named, such as most elements' outer s, or in no orbital, as between the atoms. Most metals' empty p shells aren't projected on, so their neighbours' counts and shares take in part of that weight.", "These states are calculated without spin–orbit coupling, which would split Te 5p."], "caution": "The crystal's structure or ground state is in some doubt; see the notes after the results.", "structure": {"cell": {"a": 6.195, "c": 11.994}, "sites": [["Ti", "4c", 0, 0, 0], ["Ti", "16l", 0.1712, 0.6712, 0.1247], ["B", "8h", 0.388, 0.888, 0], ["Te", "4a", 0, 0, 0.25]], "relaxed_in": "r²SCAN", "starting_structure": "a calculated one from the Alexandria database"}, "values": {"filled_shells": {"Ti 3d": {"electrons_per_atom": 3.0, "centre_eV": -1.4, "lower_mark_eV": -5.0, "upper_mark_eV": -0.2}, "B 2p": {"electrons_per_atom": 2.7, "centre_eV": -2.68, "lower_mark_eV": -5.7, "upper_mark_eV": -1.3}, "Te 5s": {"electrons_per_atom": 1.6, "centre_eV": -13.26, "lower_mark_eV": -13.5, "upper_mark_eV": -11.5}, "Te 5p": {"electrons_per_atom": 4.3, "centre_eV": -5.17, "lower_mark_eV": -6.2, "upper_mark_eV": -3.4}}, "states_at_the_fermi_level_per_eV_per_atom": 0.93, "mean_states_per_eV_per_atom_in_ranges_from_the_fermi_level": {"−1.5 to 0 eV": 0.85, "−0.3 to 0 eV": 1.34, "0 to 0.3 eV": 0.65, "0 to 1.5 eV": 0.55}, "shares_at_the_fermi_level_percent": {"Ti 3d": 89, "B 2p": 3, "Te 5p": 1, "the rest": 7}, "states_at_the_fermi_level_per_eV_per_atom_of_its_element": {"Ti 3d": 1.33, "B 2p": 0.11, "Te 5s": 0.01, "Te 5p": 0.054}}, "ground_state": {"method": "r²SCAN", "program": "our DFT code", "energy_above_hull_meV_per_atom": 47, "magnetic_order": "ferromagnetic", "kind_of_order_is_decided_in_this_method": false}, "notes_on_the_results": {"notes": ["Within 1.5 eV of the Fermi level the density of states, per eV and atom and averaged over about 0.1 eV, is highest (1.52) at −0.25 eV. It stays above half of that from −0.72 to +0.08 eV. Within 1.5 eV of the Fermi level it is lowest (0.30) at −1.35 eV.", "The remaining notes are on the crystal's structure and ground state.", "The magnetic order is undecided, since the lowest states are too close to rank with confidence. DFT often gives a metal weak moments that the real one lacks, so this one's may not be real."]}, "run_times": {"this_property": ["Our DFT code, r²SCAN single point with density of states, 2 runs (16 atoms, 12×12×12 k-mesh for the density of states, spin-polarised): 67 s (7×7×7 k-mesh) and 1.9 min (10×10×10 k-mesh) on 16 vCPUs (AMD EPYC)."]}}